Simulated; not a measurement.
{"formula": "CdZnSn2As4", "space_group": "I-4", "property": "piezoelectric response", "method": {"name": "r²SCAN+rVV10, from the Berry phases and stresses of strained cells, the Born charges and the vibrations at Γ, at 0 K, with the response to a field in r²SCAN", "program": "dft", "known_error": "In our tests of r²SCAN on three crystals like wurtzite, d₃₃ was 2 to 20% from the measured one, and a soft crystal's coefficients, or those whose electrons' and atoms' parts largely cancel, can be much further off."}, "notes": ["The coefficients are the independent ones of one domain, in Voigt's notation, with x along a and y in the plane of a and b. e is for a held strain, and d for a free crystal.", "The values leave out spin–orbit coupling.", "The remaining notes are on the crystal's structure and ground state.", "The ground state's two gaps alone don't show whether spin–orbit coupling has inverted the bands."], "caution": "Some of these results are doubtful; see the notes after them.", "structure": {"cell": {"a": 5.968, "c": 11.878}, "sites": [["Cd", "2a", 0, 0, 0], ["Zn", "2c", 0, 0.5, 0.25], ["Sn", "2b", 0, 0, 0.5], ["Sn", "2d", 0, 0.5, 0.75], ["As", "8g", 0.2377, 0.2601, 0.3698]], "relaxed_in": "r²SCAN+rVV10", "starting_structure": "a calculated one from the Open Quantum Materials Database"}, "values": {"largest_longitudinal_e_C_per_m2": null, "largest_longitudinal_d_pC_per_N": null, "largest_shear_d_pC_per_N": null, "size_of_hydrostatic_d_pC_per_N": null, "largest_longitudinal_g_mV_m_per_N": null, "largest_thickness_coupling_k2_percent": null, "largest_shear_thickness_coupling_k2_percent": null, "largest_clamped_film_e31f_C_per_m2": null, "largest_harvesting_figure_GPa": null, "e_C_per_m2": null, "d_pC_per_N": null}, "ground_state": {"method": "r²SCAN+rVV10", "program": "dft", "energy_above_hull_meV_per_atom": 6, "magnetic_order": "none"}, "notes_on_the_results": {"notes": ["The numbers that follow are only as calculated, and are too unsure to count as results. In r²SCAN+rVV10 the least direct gap is only 0.15 eV, which is too small for us to rely on the response to a field. The response to a field didn't converge with the k-points. The DFT code puts the error of ε∞ at 5.3.", "Piezoelectric stress coefficients, with x along a and y in the plane of a and b: e₁₄ = 0.04, e₁₅ = 0.04, e₃₁ = −0.01 and e₃₆ = 0.10 C/m². Strain coefficients, for a free crystal, as calculated but too unsure to count: d₁₄ = 1.1, d₁₅ = 0.9, d₃₁ = −0.4 and d₃₆ = 2.5 pC/N.", "Elastic constants, with the atoms free and no field: C₁₁ = 86.5, C₁₂ = 48.1, C₁₃ = 48.5, C₃₃ = 87.6, C₄₄ = 40.2, C₆₆ = 39.6 and C₁₆ = 0.2 GPa.", "The longitudinal e is largest in size along (x, y, z) = (0.66, 0.49, 0.58), at +0.08 C/m². Of that, +0.83 comes from the electrons with the atoms held, and −0.75 from the atoms' shifts.", "A plate's most nearly longitudinal thickness vibration has a coupling k² of under 0.1%, however the plate is cut. A shear thickness vibration's k² is up to 0.1%, with the normal along (x, y, z) = (0.09, 0.71, 0.70). Its motion is along (x, y, z) = (0.99, −0.08, −0.08), with an e of 0.07 C/m² in size and a stiffness at zero field of 39.4 GPa. The static permittivity along that normal is 17.0.", "In a film that its substrate holds in the plane, the transverse coefficient e₃₁,f, which is the charge on its faces for a stretch in the plane, is up to 0.10 C/m² in size, with the film's normal along c. With that normal, e₃₁,f is −0.10 C/m² for a stretch along (x, y, z) = (0.75, −0.66, 0.00), against +0.10 for one across that. Of the −0.10, −0.77 comes from the electrons with the atoms held, and +0.67 from the atoms' shifts, to which the vibration at 215 cm⁻¹ (60% As, 20% Sn and 11% Zn, by kinetic energy) gives +0.46. The harvesting figure e₃₁,f²/ε is up to 0.1 GPa, with the normal along c, where the film's relative permittivity is 17.1.", "In size, the largest longitudinal d is 0.9 pC/N, along (x, y, z) = (0.64, 0.51, 0.58). The largest voltage coefficient g of a plate with electrodes on its faces, which is d over the free crystal's permittivity, both along its normal, is 6.1 mV m/N, along (x, y, z) = (0.64, 0.51, 0.58). The largest shear coefficient of any cut is 2.6 pC/N in size, with the field along c, and the shear in the plane normal to the field. The crystal isn't polar, so an equal pressure on all sides gives no polarisation.", "The electrons' and the atoms' parts largely cancel, so e and the figures that follow from it are rough.", "The remaining notes are on the crystal's structure and ground state.", "In r²SCAN+rVV10, a gap as narrow as this crystal's is often half the real one, or less."]}, "run_times": {"this_property": ["r²SCAN+rVV10 finite-difference Γ-point phonons with their ground state (8 atoms, 200 k-points): 3.6 min on 16 vCPUs (AMD EPYC).", "r²SCAN DFPT permittivity and Born charges with their ground state, 2 runs (8 atoms): 80 min (200 k-points, 6,336-point non-uniform k-mesh for the field's response in a reduced basis) and 4.6 h (800 k-points) on 32 vCPUs (Intel Xeon).", "r²SCAN+rVV10 single point with Berry-phase polarisation, 5 runs (8 atoms, 8×8×8 k-mesh): 58 s to 2.0 min each on 16 vCPUs (AMD EPYC), summing to 7.5 min.", "Together these used 194 vCPU-hours."]}}